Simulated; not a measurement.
{"material": "amorphous Sc₀.₈B₀.₂O₁.₅ on InGaAs₂", "family": "amorphous insulators on silicon, germanium and other cubic channels", "design": {"channel": "InGaAs2", "host": "Sc", "guest": "B", "share": 0.2, "nitrogen": 0}, "what": "one cell of amorphous Sc₀.₈B₀.₂O₁.₅", "formula": "Sc35B9O66", "method": "Quenched from the melt with the learned potential PET-MAD, which also gave the vibrations, and relaxed with its cell in r²SCAN (our DFT code). The gap with vibrations is from one snapshot, so its difference from the gap at rest is noisy. A gap is at Γ. It passes over one filled level for every 20 anions, and up to as many empty ones that are spread over fewer than ten atoms. The number of empty levels that are passed over is 0 in r²SCAN, 0 in HSE06, and in dielectric-dependent PBE0 0 at rest and 1 in the snapshot. So those four gaps may not all end on the same level. With no empty level passed over in each, and the same filled ones, the gaps would be 4.53, 5.78, 6.59 and 6.15 eV. Our DFT code is version 0.2.0, and VASP is version 6.6.1, in our patched build r10. PET-MAD gives forces in two ways, as the gradient of its energy and by a quicker direct prediction, which needn't agree with it. This cell was quenched with the gradient, and the glasses in the method's own check against measurements with the direct forces. The optical permittivity is from r²SCAN in VASP.", "check_against_measurements": {"summary": "This method failed its check, against internal photoemission from one group on 12 channels and photoemission from seven groups on silicon. Between channels, a change in the insulator's conduction edge over the channel's valence edge was 0.68 eV off (root mean square), where 0.5 was allowed and predicting no change gives 0.70. A change of insulator was 0.69 eV off for electrons, against 0.64, and 0.87 for holes, against 0.92. Without silica, both were about twice as far off as predicting no change. Against internal photoemission, the conduction edges of insulators other than silica lay 0.5 eV too low on silicon, on average, and 0.5 eV too high on germanium. Barriers for holes were 0.7 eV too high on average, and Al₂O₃'s and HfO₂'s on silicon 0.9 to 2.3 eV too high. Nine of the alloy channels weren't compared, SiGe among them. The channel's gap, which the barrier for electrons subtracts, is unchecked, as are the density, the permittivity and the bonds.", "properties": {}}, "caveats": ["By our own rule, a cell is partly crystallised if its cations' strongest Bragg peak is over half a perfect crystal's. Glassy ones have 0.15 to 0.4 of it, and some lie between.", "The hybrid's gaps of these glasses can miss those of real films by about 2 eV either way. Silica's is 9.9 eV against a measured 8.9 (Afanas'ev and Stesmans, 2000)."], "quench_ps": 13.8, "partly_crystallised": false, "density_g_cm3": 3.462, "optical_permittivity_zz": 3.924, "gap_ev": {"r2scan": 4.529, "hse06": 5.777, "dielectric_dependent_pbe0": 6.591, "dielectric_dependent_pbe0_with_vibrations": 6.393}, "cations": {"B": {"anions_around": 3.0, "median_bond_angstrom": 1.371}, "Sc": {"anions_around": 5.971, "median_bond_angstrom": 2.127}}, "largest_force_left_ev_angstrom": 0.056, "structure_from_learned_potential": {"lattice_angstrom": [[10.952, 0.0, 0.0], [0.0, 10.952, 0.0], [0.0, 0.0, 10.952]], "sites_fractional": [["B", 0.614, 0.4664, 0.3277], ["O", 0.0507, 0.0874, 0.9553], ["O", 0.5766, 0.4773, 0.041], ["B", 0.0408, 0.5413, 0.804], ["O", 0.4235, 0.1246, 0.4338], ["O", 0.9748, 0.6632, 0.163], ["O", 0.4982, 0.957, 0.9571], ["Sc", 0.7593, 0.475, 0.1255], ["O", 0.4076, 0.6691, 0.4275], ["O", 0.8867, 0.7579, 0.6664], ["O", 0.0819, 0.316, 0.8942], ["O", 0.0127, 0.0508, 0.6934], ["O", 0.1888, 0.855, 0.0621], ["O", 0.748, 0.9713, 0.544], ["Sc", 0.0503, 0.4215, 0.5383], ["B", 0.7456, 0.7029, 0.9243], ["Sc", 0.0581, 0.728, 0.0124], ["O", 0.229, 0.525, 0.54], ["B", 0.1251, 0.8883, 0.3612], ["Sc", 0.3059, 0.0464, 0.325], ["O", 0.8237, 0.1417, 0.9489], ["B", 0.9948, 0.7725, 0.7262], ["Sc", 0.9073, 0.9652, 0.9024], ["O", 0.7604, 0.8212, 0.8888], ["Sc", 0.3676, 0.8342, 0.0093], ["O", 0.8185, 0.9569, 0.2783], ["O", 0.2154, 0.6095, 0.0546], ["O", 0.3148, 0.1501, 0.9099], ["O", 0.0077, 0.8195, 0.8426], ["Sc", 0.9624, 0.2614, 0.0253], ["Sc", 0.1981, 0.4407, 0.9633], ["O", 0.1687, 0.5511, 0.7962], ["O", 0.6473, 0.3608, 0.26], ["O", 0.0696, 0.8425, 0.4609], ["Sc", 0.2233, 0.3323, 0.2265], ["Sc", 0.1941, 0.692, 0.4673], ["O", 0.1091, 0.3443, 0.3724], ["Sc", 0.8502, 0.6364, 0.5152], ["O", 0.1019, 0.7497, 0.6666], ["O", 0.2992, 0.8116, 0.5899], ["O", 0.75, 0.6712, 0.0514], ["Sc", 0.5771, 0.3219, 0.6137], ["B", 0.7941, 0.1501, 0.8302], ["O", 0.7713, 0.0369, 0.7726], ["O", 0.9724, 0.4909, 0.712], ["B", 0.8137, 0.0688, 0.2172], ["Sc", 0.5629, 0.6608, 0.1077], ["Sc", 0.5609, 0.0132, 0.1139], ["Sc", 0.1371, 0.1643, 0.8025], ["O", 0.5389, 0.9104, 0.683], ["Sc", 0.0261, 0.5206, 0.264], ["O", 0.1821, 0.0831, 0.4695], ["O", 0.3086, 0.8624, 0.8414], ["Sc", 0.7194, 0.8547, 0.6994], ["Sc", 0.8403, 0.787, 0.1854], ["Sc", 0.8053, 0.4413, 0.81], ["O", 0.922, 0.1395, 0.198], ["Sc", 0.1469, 0.9472, 0.6069], ["O", 0.7168, 0.6116, 0.8444], ["O", 0.1971, 0.1525, 0.2183], ["O", 0.1767, 0.2997, 0.656], ["O", 0.5268, 0.8944, 0.4369], ["O", 0.481, 0.6938, 0.9507], ["O", 0.0248, 0.5857, 0.4447], ["O", 0.8699, 0.4255, 0.2598], ["O", 0.8427, 0.4501, 0.5199], ["O", 0.2475, 0.8542, 0.3442], ["O", 0.6294, 0.4181, 0.7526], ["O", 0.9456, 0.887, 0.0655], ["O", 0.6854, 0.2065, 0.5199], ["O", 0.3786, 0.6916, 0.1683], ["O", 0.4026, 0.3599, 0.5707], ["Sc", 0.2946, 0.4428, 0.6961], ["O", 0.4766, 0.1813, 0.06], ["Sc", 0.7078, 0.8565, 0.4036], ["Sc", 0.5201, 0.5403, 0.8519], ["Sc", 0.39, 0.4883, 0.4345], ["O", 0.2146, 0.5885, 0.274], ["O", 0.39, 0.3942, 0.2783], ["Sc", 0.8489, 0.1169, 0.6078], ["Sc", 0.4198, 0.0123, 0.7983], ["O", 0.4031, 0.9606, 0.1923], ["O", 0.0883, 0.395, 0.1227], ["O", 0.8192, 0.7222, 0.3576], ["O", 0.6749, 0.7321, 0.5602], ["O", 0.3658, 0.4372, 0.8621], ["O", 0.2621, 0.0603, 0.6978], ["O", 0.423, 0.6179, 0.6988], ["Sc", 0.4846, 0.7555, 0.5763], ["Sc", 0.4363, 0.8089, 0.3028], ["O", 0.3173, 0.3166, 0.0573], ["O", 0.7032, 0.1088, 0.1801], ["Sc", 0.5004, 0.3464, 0.1397], ["O", 0.9909, 0.5792, 0.9098], ["Sc", 0.0487, 0.1561, 0.3522], ["O", 0.071, 0.9698, 0.2879], ["Sc", 0.5648, 0.0525, 0.5409], ["Sc", 0.3141, 0.1875, 0.5739], ["Sc", 0.7912, 0.3256, 0.4047], ["B", 0.3658, 0.2104, 0.0034], ["O", 0.4866, 0.157, 0.6731], ["O", 0.8125, 0.2472, 0.7531], ["O", 0.9259, 0.2136, 0.4718], ["O", 0.5862, 0.4518, 0.4483], ["B", 0.2673, 0.6294, 0.1678], ["O", 0.6205, 0.5723, 0.2648], ["O", 0.6061, 0.8237, 0.2031], ["Sc", 0.0963, 0.9985, 0.1078], ["Sc", 0.2708, 0.7191, 0.7469], ["O", 0.8301, 0.3877, 0.986]]}, "structure_after_r2scan": {"lattice_angstrom": [[10.875, -0.283, -0.053], [-0.283, 10.741, 0.044], [-0.053, 0.044, 11.206]], "sites_fractional": [["B", 0.6172, 0.4756, 0.3273], ["O", 0.044, 0.0864, 0.962], ["O", 0.5794, 0.4765, 0.0419], ["B", 0.0439, 0.5402, 0.7887], ["O", 0.427, 0.124, 0.443], ["O", 0.944, 0.6369, 0.1547], ["O", 0.4922, 0.9555, 0.9595], ["Sc", 0.7731, 0.4871, 0.1261], ["O", 0.4056, 0.6673, 0.4202], ["O", 0.8824, 0.7605, 0.6762], ["O", 0.0811, 0.3147, 0.891], ["O", 0.0158, 0.0541, 0.6888], ["O", 0.1792, 0.8548, 0.0628], ["O", 0.7561, 0.9767, 0.5542], ["Sc", 0.0558, 0.4077, 0.5309], ["B", 0.7346, 0.7119, 0.9273], ["Sc", 0.0413, 0.7243, 0.0142], ["O", 0.2309, 0.5187, 0.5358], ["B", 0.1241, 0.8809, 0.3637], ["Sc", 0.3104, 0.0466, 0.3295], ["O", 0.8132, 0.1454, 0.9515], ["B", 0.9857, 0.7813, 0.7442], ["Sc", 0.8904, 0.9671, 0.9211], ["O", 0.7416, 0.8338, 0.8933], ["Sc", 0.3588, 0.8261, 0.0029], ["O", 0.8138, 0.9614, 0.2855], ["O", 0.2086, 0.614, 0.0491], ["O", 0.3156, 0.1472, 0.9074], ["O", 0.988, 0.8252, 0.859], ["Sc", 0.9604, 0.2653, 0.026], ["Sc", 0.2037, 0.4394, 0.9568], ["O", 0.1724, 0.5481, 0.7905], ["O", 0.646, 0.3664, 0.2666], ["O", 0.0746, 0.827, 0.4632], ["Sc", 0.2244, 0.3294, 0.2164], ["Sc", 0.205, 0.6848, 0.4527], ["O", 0.1199, 0.3417, 0.3644], ["Sc", 0.8674, 0.6355, 0.5179], ["O", 0.0966, 0.767, 0.6919], ["O", 0.297, 0.8032, 0.5831], ["O", 0.7416, 0.68, 0.049], ["Sc", 0.586, 0.3311, 0.611], ["B", 0.7944, 0.1556, 0.8325], ["O", 0.7741, 0.0417, 0.7739], ["O", 0.9757, 0.4911, 0.6952], ["B", 0.8163, 0.0721, 0.2203], ["Sc", 0.5564, 0.6568, 0.1039], ["Sc", 0.5649, 0.0156, 0.111], ["Sc", 0.1377, 0.1592, 0.8045], ["O", 0.5366, 0.9087, 0.6818], ["Sc", 0.0259, 0.5107, 0.2611], ["O", 0.1824, 0.0799, 0.4695], ["O", 0.3061, 0.8575, 0.8397], ["Sc", 0.7181, 0.8548, 0.7032], ["Sc", 0.8251, 0.7851, 0.1957], ["Sc", 0.8127, 0.4522, 0.8169], ["O", 0.9313, 0.1363, 0.1968], ["Sc", 0.1418, 0.9424, 0.6069], ["O", 0.7154, 0.6188, 0.847], ["O", 0.1983, 0.1458, 0.2218], ["O", 0.1774, 0.2929, 0.6549], ["O", 0.5368, 0.8941, 0.4355], ["O", 0.4747, 0.6868, 0.9492], ["O", 0.029, 0.575, 0.4379], ["O", 0.8746, 0.4038, 0.2524], ["O", 0.828, 0.4525, 0.509], ["O", 0.2479, 0.8545, 0.3418], ["O", 0.6344, 0.4201, 0.7546], ["O", 0.9346, 0.8809, 0.0773], ["O", 0.6894, 0.2088, 0.5235], ["O", 0.3768, 0.6957, 0.1636], ["O", 0.4071, 0.3605, 0.5727], ["Sc", 0.2985, 0.4424, 0.6921], ["O", 0.4809, 0.1829, 0.0534], ["Sc", 0.719, 0.8592, 0.4214], ["Sc", 0.5224, 0.5373, 0.8504], ["Sc", 0.3917, 0.4806, 0.4311], ["O", 0.2081, 0.5932, 0.2645], ["O", 0.3906, 0.3959, 0.2731], ["Sc", 0.8571, 0.1277, 0.6166], ["Sc", 0.4223, 0.0131, 0.7991], ["O", 0.4138, 0.9718, 0.2036], ["O", 0.0899, 0.3918, 0.1158], ["O", 0.8268, 0.7263, 0.3678], ["O", 0.674, 0.7337, 0.5642], ["O", 0.3645, 0.4299, 0.8576], ["O", 0.2625, 0.0537, 0.6998], ["O", 0.4253, 0.6154, 0.6974], ["Sc", 0.4854, 0.7525, 0.5716], ["Sc", 0.4462, 0.813, 0.2975], ["O", 0.3194, 0.3131, 0.0542], ["O", 0.709, 0.1177, 0.1834], ["Sc", 0.5057, 0.3437, 0.143], ["O", 0.9861, 0.5779, 0.8879], ["Sc", 0.0507, 0.1511, 0.355], ["O", 0.0637, 0.958, 0.2927], ["Sc", 0.5673, 0.0537, 0.5458], ["Sc", 0.3173, 0.1835, 0.5779], ["Sc", 0.7892, 0.3201, 0.3987], ["B", 0.369, 0.2096, 0.999], ["O", 0.4916, 0.1586, 0.6743], ["O", 0.8212, 0.2565, 0.7599], ["O", 0.9371, 0.2247, 0.4757], ["O", 0.5814, 0.4625, 0.4434], ["B", 0.2615, 0.6337, 0.1607], ["O", 0.6306, 0.5815, 0.2612], ["O", 0.6067, 0.8269, 0.1922], ["Sc", 0.0921, 0.9991, 0.1146], ["Sc", 0.2709, 0.7177, 0.7389], ["O", 0.8328, 0.3965, 0.9888]]}, "run_times": ["r²SCAN and HSE06 on the channel's crystal in our DFT code (8 atoms): 279 s on 16 vCPUs (AMD EPYC).", "melt and quench of the insulator on the channel with PET-MAD, 10 runs (250 atoms): 962 to 1,588 s each on 16 vCPUs (AMD EPYC).", "r²SCAN relaxation of the stack in our DFT code, 10 runs (250 atoms): 298 to 960 s each on 16 vCPUs (AMD EPYC, Intel Xeon).", "melt, quench and vibrations of the glass with PET-MAD, on its energy's gradient, 6 runs (110 atoms): 3,380 to 3,686 s each on 4 vCPUs (AMD EPYC).", "r²SCAN relaxation of the glass in our DFT code, 6 runs (110 atoms): 105 to 406 s each on 16 vCPUs (AMD EPYC, Intel Xeon).", "levels of the glass in our DFT code, once with HSE06 and twice with dielectric-dependent PBE0, 6 runs (110 atoms): 232 to 527 s each on 16 vCPUs (AMD EPYC, Intel Xeon)."]}